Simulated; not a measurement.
{"material": "amorphous Ti₆₁Bi₃₉ oxide", "nominal_atomic_percent": {"Bi": 13.9, "O": 64.35, "Ti": 21.75}, "how_its_cells_were_made": "The learned potential PET-MAD-S 1.6 cooled 6 melts of about 101 atoms (starting temperature 3400 to 4200 K) at 76 to 93 K/ps, with its pressure corrected to DFT's, to 45% of their starting temperature, and then to 300 K in a few ps. VASP, in r²SCAN+rVV10 without spin, then relaxed each glass's atoms and volume at 0 K. Springs kept the hot anions from pairing. So fast a quench leaves more disorder than a real glass has, and the composition may really crystallise or unmix.", "cell": "Number 3 of 6. One cell's values scatter about the glass's.", "atoms_in_the_cell": {"Bi": 14, "O": 65, "Ti": 22}, "structure": {"method": "A learned potential's quench, last relaxed in r²SCAN+rVV10 by our DFT code.", "cubic_cell_side_angstrom": 11.048, "positions_angstrom": {"Bi": [[3.48, 3.76, 2.03], [1.06, 1.8, 4.97], [5.01, 2.16, 8.35], [7.25, 0.59, 0.42], [0.71, 9.5, 10.28], [0.08, 2.93, 1.58], [3.15, 6.25, 10.06], [3.75, 7.48, 2.99], [1.12, 7.52, 6.51], [8.85, 9.27, 7.29], [9.12, 3.23, 8.84], [4.36, 9.53, 9.27], [1.28, 10.02, 2.64], [9.2, 0.29, 3.3]], "O": [[9.74, 7.01, 2.38], [4.8, 3.54, 6.66], [8.96, 1.25, 1.42], [2.99, 1.41, 9.27], [10.56, 9.25, 4.03], [4.3, 0.9, 6.64], [0.54, 5.11, 2.45], [0.99, 2.0, 7.41], [6.55, 2.74, 1.71], [2.62, 3.4, 5.45], [3.65, 9.83, 2.43], [3.9, 6.42, 7.29], [4.74, 0.06, 10.6], [1.67, 7.82, 2.03], [10.89, 3.64, 4.83], [10.9, 9.87, 7.92], [6.68, 1.09, 7.2], [3.25, 0.95, 4.24], [2.68, 8.39, 10.09], [5.42, 6.84, 4.76], [5.77, 1.38, 4.47], [7.82, 7.88, 4.41], [9.7, 5.03, 0.36], [8.22, 2.19, 4.38], [2.01, 10.79, 0.52], [0.47, 6.72, 4.45], [4.24, 6.39, 0.92], [6.36, 10.87, 2.3], [5.96, 7.99, 2.15], [2.77, 3.99, 8.46], [7.66, 10.74, 5.45], [10.58, 7.53, 10.9], [8.98, 0.97, 8.12], [7.23, 2.92, 9.92], [8.97, 4.21, 2.86], [10.11, 0.79, 5.93], [0.15, 1.07, 2.92], [10.78, 9.66, 1.21], [8.23, 8.01, 8.87], [5.38, 9.82, 4.37], [2.94, 5.49, 3.62], [9.03, 5.78, 5.09], [1.89, 2.58, 0.21], [4.66, 3.5, 10.8], [6.98, 4.46, 4.58], [9.09, 5.48, 8.8], [7.95, 7.22, 0.54], [3.17, 8.21, 5.29], [6.75, 5.28, 1.46], [6.37, 5.62, 10.02], [4.77, 3.44, 3.73], [5.57, 8.13, 10.21], [0.24, 4.02, 9.41], [9.95, 7.82, 6.27], [3.98, 1.51, 1.75], [5.54, 9.24, 6.92], [8.62, 3.25, 6.65], [6.88, 6.4, 7.0], [1.7, 3.11, 3.1], [1.35, 5.77, 0.03], [1.62, 5.46, 6.18], [0.18, 1.18, 9.59], [8.36, 9.37, 2.33], [8.49, 9.93, 10.73], [0.76, 6.7, 8.57]], "Ti": [[6.07, 6.97, 0.5], [5.84, 10.85, 5.96], [9.86, 7.64, 4.3], [4.63, 7.71, 6.15], [10.84, 5.82, 9.74], [10.78, 0.66, 7.83], [0.44, 6.63, 1.49], [4.2, 2.27, 5.22], [8.64, 5.59, 1.64], [8.32, 1.38, 6.3], [6.78, 9.11, 3.26], [1.36, 4.95, 4.27], [3.18, 1.05, 0.13], [7.52, 6.42, 8.74], [1.46, 2.54, 9.2], [6.58, 2.93, 3.52], [9.08, 3.99, 4.75], [7.16, 6.2, 5.21], [9.11, 8.7, 0.76], [6.3, 3.92, 0.11], [3.21, 4.66, 6.9], [4.55, 0.16, 3.04]]}}, "density": {"method": "The volume that VASP's r²SCAN+rVV10 gave after the learned potential's quench.", "known_error": "It was 4% from the measured density (root mean square) in 45 oxide glasses and dense films.", "g_per_cm3": 6.18}, "thermal_conductivity": {"method": "Calculated by the harmonic theory of Allen and Feldman, in r²SCAN+rVV10 without spin, by our plane-wave PAW DFT code. That relaxed the cell's atoms again at its volume, to 0.003 eV/Å, and found its force constants by perturbation theory, at 500 eV and Γ. They were interpolated to 4×4×4 wavevectors, with the long-ranged forces of the Born charges. A mode's diffusivity sums its couplings to the others by the heat flux, and we gave that sum's delta function a Gaussian's standard deviation of 1.1 meV, which is four spacings of the lower half of the modes. The modes have Bose–Einstein statistics, and the structure is frozen at every temperature. Anharmonicity, the long free paths of sound waves, any electrons' heat and a film's interfaces are left out.", "known_error": "It usually reads low, and it failed its check on films. For about 55 bulk oxide glasses at room temperature, it gave a median 0.8 of the measured value, and 0.65 to 1.1 for eight in ten. About a quarter of those were measured as diffusivities, which we multiplied by our own heat capacities. For 19 oxide and nitride films the median was 0.8 too, but that range was 0.5 to 1.6, and it predicted the changes between one laboratory's films no better than assuming none. In–Zn and In–Ga–Zn oxides read 0.45 to 0.75, and no oxide of Hf or Zr could be checked. Other temperatures are nearly unchecked, and the cold values can be much lower still, as Si₃N₄'s was at 100 K.", "at_300_k_w_per_m_k": 0.804, "along_x_y_and_z_at_300_k_w_per_m_k": [0.836, 0.827, 0.749], "by_temperature_w_per_m_k": {"100 K": 0.364, "150 K": 0.527, "200 K": 0.651, "250 K": 0.74, "300 K": 0.804, "400 K": 0.885, "500 K": 0.929, "600 K": 0.956}}, "dielectric_response": {"method": "Perturbation theory in r²SCAN+rVV10 by our DFT code, on a shifted 2×2×2 mesh, with the ions' part from the harmonic modes at Γ. One soft mode can dominate that part in a cell.", "known_error": "These weren't themselves checked against measurements. In 356 oxide cells both constants were a median 2% above those of a method in VASP, whose static constant erred by about 25% against measured oxides. That one was 1.6 to 1.8 times too high for five of nine films with much La or Zr, and only 0.4 to 0.6 of the four highest measured constants, those of Nb₂O₅, SrTa₂O₆, LaLuO₃ and a bismuth borate.", "electronic_dielectric_constant": 5.52, "static_dielectric_constant": 33.1, "mean_born_charges_e": {"Bi": 4.51, "O": -2.68, "Ti": 5.03}}, "run_times": ["r²SCAN+rVV10 relaxation, perturbation theory with a field and Allen–Feldman sums in our DFT code (101 atoms): 486 s on 16 vCPUs (AMD EPYC)."]}